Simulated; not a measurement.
{"formula": "GaNb3(PO4)6", "space_group": "R3", "property": "refractive index and optical absorption", "method": {"name": "r²SCAN by independent particles, moved to HSE06's gap, without excitons, local fields, phonons or spin–orbit coupling", "program": "dft", "known_error": "In our tests on 54 crystals with direct gaps over 1.2 eV, it missed the refractive index measured below the gap by 3% on average, while Abbe numbers were about a quarter too high, and absorption near the edge was often only half the measured."}, "notes": ["The onsets share the error of HSE06's gap. In our tests on 35 oxides of early transition metals to which it gave over 4 eV, HSE06's gap was always wider than the measured one, mostly an edge of absorption, by 1.0 eV on average.", "Coordinates of k are in the reciprocal axes of the conventional cell.", "The remaining notes are on the crystal's structure and ground state.", "In a wide-gap oxide of Ti, V, Nb, Ta, Mo or W, the gap in r²SCAN is typically 0 to 15% below the measured edge of absorption, by our tests."], "values": {"refractive_index_at_long_wavelengths": 1.78, "electronic_permittivity": 3.16, "refractive_index_at_589_nm": 1.82, "refractive_index_at_589_nm_by_polarisation": {"across c": 1.82, "along c": 1.81}, "birefringence_at_long_wavelengths": 0.014, "birefringence_at_589_nm": 0.016, "abbe_number": 25, "onset_of_direct_absorption_at_1_per_μm_eV": 4.63, "onset_above_band_gap_eV": 0.04, "onset_of_direct_absorption_at_10_per_μm_eV": 4.73, "direct_absorption_at_589_nm_per_μm": 0, "efficiency_of_an_ideal_solar_cell_0.5_μm_thick_by_direct_absorption_percent": 0.0}, "structure": {"cell": {"a": 8.607, "c": 22.185}, "sites": [["Ga", "3a", 0, 0, 0.0011], ["Nb", "3a", 0, 0, 0.2181], ["Nb", "3a", 0, 0, 0.4997], ["Nb", "3a", 0, 0, 0.7156], ["P", "9b", 0.0045, 0.726, 0.1054], ["P", "9b", 0.0101, 0.2917, 0.6089], ["O", "9b", 0.0127, 0.1936, 0.2665], ["O", "9b", 0.0191, 0.1938, 0.552], ["O", "9b", 0.0463, 0.8364, 0.7629], ["O", "9b", 0.0541, 0.8468, 0.052], ["O", "9b", 0.1551, 0.682, 0.117], ["O", "9b", 0.1614, 0.6882, 0.8304], ["O", "9b", 0.1718, 0.465, 0.3292], ["O", "9b", 0.182, 0.4631, 0.6169]], "relaxed_in": "r²SCAN", "starting_structure": "a guess, made by putting other elements into another crystal's structure, and relaxing or resizing it with learned potentials"}, "ground_state": {"method": "r²SCAN", "program": "dft", "energy_above_hull_meV_per_atom": 0, "magnetic_order": "none"}, "notes_on_the_results": {"notes": ["Every transition is moved up by 1.09 eV, which makes the least direct gap 4.63 eV, as in HSE06. The band gap in HSE06 is 4.59 eV, and without phonons nothing is absorbed between the two.", "The transition across r²SCAN's least direct gap, at a point near k = (0.08, 0.2, 0.41), is weak: its Kane energy 2|p|²/m is 0.03 eV, as a mean over polarisations (0.00 across c and 0.08 along c). The first transition at that point whose mean Kane energy is 1 eV or more lies 0.74 eV higher.", "The polarisations' onsets lie close together: their spread, from where one reaches 1 per μm to where all do, is 0.02 eV.", "Up to 12 eV, the mean ε₂, smoothed, has peaks of 4.4 at 5.5 eV and 1.8 at 10.0 eV."]}, "run_times": {"this_property": ["HSE06 single point with band energies (34 atoms, 16 k-points, bands at 5 k-points): 89 s on 16 vCPUs (AMD EPYC).", "r²SCAN single point with independent-particle optics, 2 runs (34 atoms, 50 k-points): 22 s (1 k-point for the optics, 74 empty bands) and 3.8 min (117 empty bands) on 16 vCPUs (AMD EPYC).", "Together these used 90 vCPU-minutes."]}}